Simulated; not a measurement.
{"formula": "Hf4GaGe", "space_group": "I422", "property": "relaxed structure and formation energy", "method": {"name": "r²SCAN", "program": "dft", "known_error": "On alloys and other crystals with few anions or none in our tests, it missed measured formation enthalpies by 0.05 eV per atom and volumes by 1.5% on average. Its competing phases and elements may have used one too. Put on one zero, their energies agreed within 0.13 meV per atom in nine of ten, but about one magnetic run in fifty ended in another state."}, "notes": ["A learned potential took the relaxation's first steps, and DFT finished it. No distortion of lower symmetry was looked for, except any that an order of spins or orbitals brings, so the crystal may be unstable against one.", "The values with spin–orbit coupling rest on a further run, with no atom moved. All the others leave it out.", "The hull is built from a list of measured and predicted phases of these elements, in the same method. Most of those were relaxed by a learned potential and then loosely by DFT, which in a few left the potential's cell as it was.", "In our tests the cohesive energies of 22 transition metals missed by 0.4 eV per atom on average, and a compound carries its elements' errors in proportion.", "The states at the Fermi level are averaged over about 0.1 eV.", "The formation energy is relative to hcp Hf, α-Ga and diamond Ge.", "Our list of phases has no other structure of this formula, so none was compared."], "values": {"formation_energy_eV_per_atom": -0.607, "energy_above_hull_meV_per_atom": 0, "cohesive_energy_eV_per_atom": 5.97, "band_gap_eV": 0.0, "states_at_fermi_level_per_eV_per_atom": 0.56, "unenhanced_sommerfeld_coefficient_mJ_per_K2_per_mol_of_atoms": 1.33, "density_g_per_cm3": 12.22, "volume_Å3_per_atom": 19.39, "magnetic_order": "none", "formation_energy_with_spin_orbit_eV_per_atom": -0.607, "band_gap_with_spin_orbit_eV": 0.0, "states_at_fermi_level_with_spin_orbit_per_eV_per_atom": 0.57, "dimensions_of_bonding": 3, "is_polar": false, "nearest_neighbours_Å": {"Ga–Ge": 2.63, "Hf–Ga": 2.84}, "neighbours": {"Hf": "2 Ga at 2.84 Å, 2 Ge at 2.84 Å and 11 Hf at 2.90 to 3.56 Å", "Ga": "2 Ge at 2.63 Å and 8 Hf at 2.84 Å", "Ge": "2 Ga at 2.63 Å and 8 Hf at 2.84 Å"}, "lowest_mixture_of_other_formulas": [{"formula": "Hf2Ga", "space_group": "I4/mcm", "share_of_atoms": 0.5, "formation_energy_eV_per_atom": -0.466, "structure_is_from": "the Materials Project"}, {"formula": "Hf2Ge", "space_group": "I4/mcm", "share_of_atoms": 0.5, "formation_energy_eV_per_atom": -0.718, "structure_is_from": "the Materials Project"}], "energy_above_that_mixture_meV_per_atom": -15}, "structure": {"cell": {"a": 6.647, "c": 5.266}, "sites": [["Hf", "8j", 0.1544, 0.6544, 0.25], ["Ga", "2a", 0, 0, 0], ["Ge", "2b", 0, 0, 0.5]], "relaxed_in": "r²SCAN", "before_relaxation": {"source": "a calculated one from the Open Quantum Materials Database", "space_group": "I422", "cell": {"a": 6.659, "c": 5.305}, "sites": [["Hf", "8j", 0.1546, 0.6546, 0.25], ["Ga", "2a", 0, 0, 0], ["Ge", "2b", 0, 0, 0.5]]}}, "notes_on_the_results": {"notes": ["The relaxed crystal is itself among the listed phases, one from OQMD.", "No lower state came from starting with parallel spins."]}, "run_times": {"relaxation_and_ground_state": ["The learned potential PET-MAD, first guess at the structure, which DFT may not use (6 atoms): 16 s on 4 vCPUs (AMD EPYC).", "r²SCAN single point, 5 runs (6 atoms): from 9 s (7×7×7 k-mesh, light settings) to 21 s (768 k-points) on 4 vCPUs (AMD EPYC), summing to 71 s.", "r²SCAN relaxation (6 atoms, 7×7×7 k-mesh, 5 steps): 21 s on 4 vCPUs (AMD EPYC).", "r²SCAN relaxation (6 atoms, 768 k-points, 4 steps): 15 s on 16 vCPUs (AMD EPYC).", "r²SCAN single point with band energies (6 atoms, 360 k-points, bands at 216 k-points): 33 s on 4 vCPUs (AMD EPYC).", "r²SCAN single point with density of states (6 atoms, 6×6×6 k-mesh, 12×12×12 k-mesh for the density of states): 28 s on 4 vCPUs (AMD EPYC).", "r²SCAN+SOC single point with density of states (6 atoms, 6×6×6 k-mesh, 12×12×12 k-mesh for the density of states): 29 s on 16 vCPUs (AMD EPYC).", "Together these used 23 vCPU-minutes."]}}